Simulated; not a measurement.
{"step": "Mo(NH2)Cp2* + H* → Mo(NH2)(Cp)* + CpH*", "abbreviations": {"CpH": "cyclopentadiene, C5H6", "Cp": "cyclopentadienyl, C5H5"}, "face": "β-Mo₂N(001)", "about": "Part of a network of reactions for the thermal atomic layer deposition of Mo2N on itself. The slab was cut from the crystal at rev-vdW-DF2's lattice (a = 4.244, c = 7.987 Å), and is 10.3 Å thick, with its lowest 67% of atoms held and Mo and N outermost. In rev-vdW-DF2 it had the lowest surface energy of 12 endings with the film's own formula, of 8 low-index faces that aren't polar, each in its smallest cell. In rev-vdW-DF2's tests of this slab with Cl, CO and an adatom, a finer k-mesh than the energies' moved an energy of adsorption by up to 0.03 eV (1.3%), a wider cell (where the site was the same) by 0.01 eV (0.4%), and more held layers by 0.01 eV (0.6%), where the percentages are of those energies' mean size. In rev-vdW-DF2 3.5% of the bulk crystal's phonon modes are imaginary, down to 125i cm⁻¹, so it may distort, though this slab didn't. By that functional's static energies this ending would take up more N wherever the film is stable, so a lone fragment here binds to a face that would probably be partly covered. Vibrations are taken on a rigid slab, so by the reduced mass the stretch of a bond to one of its N, other than H's, can be a quarter or more too low. The film is taken to be this form of the crystal, though it may grow in another, or be amorphous.", "method": "Plane-wave PAW DFT in our DFT code. rev-vdW-DF2 made the structures and vibrations, from starts that learned potentials proposed, and r²SCAN+rVV10, optB88-vdW and RPBE are single points on those structures. optB88-vdW is close kin to rev-vdW-DF2, so their agreement shows little, and RPBE has no dispersion, so it binds large fragments too weakly. A star marks what is adsorbed. Each fragment is alone in its cell on a clean face, where a film that grows is crowded and rough. Energies are electronic, with no zero-point energy unless they say so. The slab is Mo108N54, with its lowest 108 atoms held, in a cell of 1.62 nm² by 30 Å, with a dipole correction. Its k-mesh is 2×2 shifted for structures and 2×2 shifted for energies, which are extrapolated from a Gaussian smearing of 0.2 eV. Each energy had a search for lower electronic states. rev-vdW-DF2's also tested for a magnet, and the other methods have spin only where it found one. Wavenumbers are with the slab held still, so by the reduced mass the stretch of a bond to one of its atoms is too low, by up to about half where that atom is much the lighter. Reactants and products are each at their lowest found, and apart, from runs that aren't among those timed here. Atoms count as bonded within 1.22 times the sum of their covalent radii plus 0.1 Å, and hollows of different stacking aren't told apart.", "search": "The learned potential PET-MAD began 64 scans, and refined the lowest. Another learned potential climbed from 32 copies of the lowest tops. DFT tried 3 of the lowest paths, and a lower one may exist. Moves between sites and conformers are taken to be faster than the step. One calculator jumped between all these structures, which is the likely cause of any warning on its trajectory's energy.", "known_errors": ["Against 15 barriers of small molecules on Ru, Rh, Ir and NiAl, derived from measurements (three are those of functionals that match molecular beams, one of them RPBE), the mean absolute error was 0.41 eV (46% of the mean size) in rev-vdW-DF2, 0.50 (55%) in r²SCAN+rVV10, 0.35 (39%) in optB88-vdW and 0.16 (18%) in RPBE. On average rev-vdW-DF2 put the 7 from the gas 0.56 eV (77%) too low, the 5 splittings on the surface 0.29 eV (31%) too low and the 3 recombinations 0.28 eV (22%) too high. In rev-vdW-DF2, 29 differences between them of over 0.2 eV (0.87 on average) were 58% off, and 86% had the right sign. So rev-vdW-DF2 missed our pass mark (0.2 eV and 25%, with differences under 50% off and 85% right in sign). RPBE met it. Trends between faces are barely tested. No measured case had a halogen, a precursor or a large ligand, or was on Mo or a silicide.", "In all 26 whole reactions that were checked against tabulated enthalpies (of metal halides, carbonyls and RuO₄), all four methods put the way from the gaseous precursor to the film too far uphill, by a mean 1.6 to 1.9 eV a molecule (47% to 57% of the mean size). Their spread doesn't show this error, and how it's shared among the steps is unknown.", "A random 162 steps were searched again on PET-MAD alone, about three times as hard and from another seed. In rev-vdW-DF2 its top was over 0.1 eV lower (about 14% of a typical barrier) in 24, and that much higher in 11. Only 10 of the lower ones were converged saddles that lead to the products, and those were at most 0.5 eV lower.", "As a test of the program alone, VASP made r²SCAN+rVV10 single points on the same structures for 1099 steps of smaller fragments without spin. Its barriers differed from our DFT code's by a mean 0.004 eV (0.6% of their mean size), and by at most 0.03."], "outcome": "On the lowest proposed path DFT couldn't converge this step's saddle, so the barrier is only an estimate, which may be too high or too low. The top is no stationary point: DFT relaxed it with its reacting coordinates held where PET-MAD's path was highest, and with springs on any other bond within the adsorbate that was about to part. ", "reaction_energy_eV": {"rev-vdW-DF2": -0.82, "r²SCAN+rVV10": -0.88, "optB88-vdW": -0.79, "RPBE": -0.96, "range": "0.17 eV, 20% of their mean size (0.09 eV without RPBE)", "signs": "agree"}, "in_rev-vdW-DF2": {"apart": {"Mo(NH2)Cp2*": "Mo to 3 Mo and 1 N; C to 1 Mo (×2); C to 2 Mo (×2); H to 1 Mo (×2); N to 1 Mo", "H*": "H to 4 Mo", "Mo(NH2)(Cp)*": "Mo to 4 Mo; C to 1 Mo; H to 1 Mo; N to 1 Mo", "CpH*": "C to 2 Mo (×2); H to 1 Mo (×2); C to 1 Mo (×2)"}, "at_the_top": {"bonds_to_the_slab_Å": {"Mo1–N(s)": [2.11], "Mo1–Mo(s)": [2.52, 3.06, 3.3], "C14–Mo(s)": [2.67], "C16–Mo(s)": [2.34, 2.4], "H17–Mo(s)": [2.04], "C18–Mo(s)": [2.19, 2.43], "H19–Mo(s)": [1.97], "C20–Mo(s)": [2.56], "N22–Mo(s)": [2.15], "H25–N(s)": [1.04]}, "own_bonds_Å": {"Mo1–C2": 2.36, "Mo1–C4": 2.38, "C2–C4": 1.42, "Mo1–C6": 2.36, "C4–C6": 1.42, "Mo1–C8": 2.32, "C6–C8": 1.43, "Mo1–C10": 2.32, "C2–C10": 1.43, "C8–C10": 1.43, "C12–C14": 1.43, "C14–C16": 1.46, "C16–H17": 1.15, "C16–C18": 1.48, "C18–H19": 1.18, "C12–C20": 1.42, "C18–C20": 1.45, "Mo1–N22": 2.17}, "bader_charge_e": -0.42, "bader_charges_e": {"Mo1": 1.06, "C2": -0.14, "C4": -0.12, "C6": -0.12, "C8": -0.15, "C10": -0.14, "C12": -0.09, "C14": -0.16, "C16": -0.27, "C18": -0.29, "C20": -0.16, "N22": -1.16}, "work_function_eV": {"clean": 4.16, "with_it": 3.42}, "d_band_centre_of_the_bonded_atoms_when_clean_eV": -0.31, "largest_move_of_a_slab_atom_Å": 0.72, "wavenumbers_cm-1": "53i 13 44 89 130 148 174 180 188 203 228 273 276 307 325 333 420 469 537 565 571 574 608 640 685 742 756 759 768 777 788 804 817 820 825 863 867 890 895 942 970 991 993 996 1040 1044 1045 1054 1109 1116 1155 1205 1246 1250 1321 1344 1359 1362 1379 1412 1415 1486 2173 2453 3067 3097 3103 3123 3129 3137 3139 3148 3167 3312 3417"}}, "notes": ["Whatever has over nine atoms other than H is in a wider cell than the rest. Each energy is taken against its own cell's clean slab."], "doubts": ["Some of these results are doubtful; see the notes after them."], "notes_on_the_results": {"doubts": ["Mo(NH2)Cp2* has a ring that lies on the slab, and holds its Mo by only one carbon, so it's well on the way to splitting."]}, "run_times": ["a search for a fragment's poses with the learned potential PET-MAD (186 atoms): 2,774 s on 16 vCPUs (Intel Xeon).", "a search for a step's saddles with the learned potential PET-MAD (187 atoms): 6,498 s on 16 vCPUs (Intel Xeon).", "rev-vdW-DF2 search for a saddle and its ends in our DFT code, with the learned potential PET-MAD choosing the steps (187 atoms): 17,241 s on 16 vCPUs (Intel Xeon).", "rev-vdW-DF2 relaxation of a slab in our DFT code (162 atoms): 446 s on 16 vCPUs (Intel Xeon).", "rev-vdW-DF2 single point on a slab in our DFT code, with a search for lower electronic states, 3 runs (162 to 187 atoms): 199 to 755 s each on 16 vCPUs (AMD EPYC, Intel Xeon).", "r²SCAN+rVV10 single point on a slab in our DFT code, with a search for lower electronic states, 2 runs (162 to 187 atoms): 355 to 519 s each on 16 vCPUs (AMD EPYC, Intel Xeon).", "optB88-vdW single point on a slab in our DFT code, with a search for lower electronic states, 2 runs (162 to 187 atoms): 121 to 189 s each on 16 vCPUs (AMD EPYC).", "RPBE single point on a slab in our DFT code, with a search for lower electronic states, 2 runs (162 to 187 atoms): 101 to 131 s each on 16 vCPUs (Intel Xeon).", "searches for saddles and their ends with a learned potential, and not DFT (187 atoms): 28 s on one shared H100.", "rev-vdW-DF2 force constants of an adsorbate by finite differences in our DFT code, 5 runs (187 atoms): 1,666 to 2,345 s each on 16 vCPUs (AMD EPYC)."]}